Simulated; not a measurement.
{"formula": "Ta4Ni5Sn5", "space_group": "I-4", "property": "spin–orbit splittings at the band edges", "method": {"name": "r²SCAN with spin–orbit coupling", "program": "dft", "known_error": "In our tests on 11 semiconductors with no atom heavier than tellurium, r²SCAN's split-off energies were typically 5% under the measured ones (in Carrier and Wei, arXiv:cond-mat/0403409), while its gaps are usually too narrow, and its spin splittings have had only one test against measurement (Sakano et al., arXiv:1205.3005)."}, "notes": ["The bands, and so the gap, were made self-consistent with spin–orbit coupling, with no atom moved.", "Coordinates of k are in the reciprocal axes of the conventional cell.", "The remaining notes are on the crystal's structure and ground state.", "In an intermetallic compound, boride, carbide or silicide of a transition metal, the gap in r²SCAN can be too wide as well as too narrow."], "structure": {"cell": {"a": 9.344, "c": 5.94}, "sites": [["Ta", "8g", 0.0981, 0.1995, 0.2542], ["Ni", "2a", 0, 0, 0], ["Ni", "8g", 0.1078, 0.7136, 0.4771], ["Sn", "2c", 0, 0.5, 0.25], ["Sn", "8g", 0.0898, 0.2192, 0.7566]], "relaxed_in": "r²SCAN", "starting_structure": "a calculated one from the Open Quantum Materials Database"}, "values": {"r²SCAN_gap_without_the_coupling_eV": 0.63, "r²SCAN_gap_with_the_coupling_eV": 0.62, "valence_top_at": "near k = (0.46, 0.04, 0.5)", "conduction_bottom_at": "zone-boundary point k = (1, 0, 0)", "valence_spin_splitting_meV": 12, "valence_spin_splitting_coefficient_α_eV_Å": 0.17, "conduction_spin_splitting_meV": 0, "conduction_spin_splitting_coefficient_α_eV_Å": 0.07}, "ground_state": {"method": "r²SCAN", "program": "dft", "energy_above_hull_meV_per_atom": 0, "magnetic_order": "none"}, "notes_on_the_results": {"notes": ["Without the coupling, neither edge is a threefold level that lies clear of the other bands, so no split-off energy is given.", "Spins at the valence edge: the band's two branches lie 12 meV apart. The edge lies 0.040 Å⁻¹ from the zone-boundary point k = (0.5, 0, 0.5), where time reversal makes them meet, and 3.7 meV higher than the band there. Near that point they part by 2αk, with a linear coefficient α of 0.17 eV Å roughly along [3 −1 1] and next to nothing across it. The spins keep mostly to one axis, roughly along [1 1 2]. Their component along it makes up 95% of their squared length, with each direction of k weighted by its splitting squared. The points that are equivalent to it, or nearly, have other axes, and over them all the share is 48%. Rashba's pattern makes up 50% of the spins' squared length, with the same weights.", "Spins at the conduction edge: the band's two branches lie within 1 meV of each other. Near the zone-boundary point k = (1, 0, 0) they part by 2αk, with a linear coefficient α of 0.07 eV Å across [0 0 1] and next to nothing along it. The spins turn the opposite way to k as k goes round the point, in Dresselhaus's pattern. Their component along any one axis makes up at most 50% of their squared length, with each direction of k weighted by its splitting squared. Rashba's pattern makes up 0% of the spins' squared length, with the same weights."]}, "run_times": {"this_property": ["r²SCAN+SOC single point with band energies (14 atoms, 81 k-points, with a search for the band edges over many further k-points): 63 s on 16 vCPUs (AMD EPYC)."]}}